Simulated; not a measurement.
{"formula": "Ca2Ga2Ge", "space_group": "C2/m", "property": "Bader charges", "method": {"name": "r²SCAN, with Bader's analysis of the density", "program": "our DFT code", "known_error": "In our tests on over 100 crystals, our DFT code's and VASP's mean charges of an element differed by 0.01 e in the median, and by about 0.3 e at most, in perchlorates, where our DFT code's match a calculation with all the electrons."}, "notes": ["Sites are numbered by element in the order of the structure's list, and are given only where an element's atoms differ by 0.05 e or more.", "A Bader charge is not an oxidation state: in a salt it's usually smaller, and in an alloy it also counts how the atoms share the space.", "Our own script averages the atoms' charges, and gives any maximum of the density on a bond between two like atoms of a non-metal or metalloid to those atoms.", "Electrons between the atoms, as in an electride, count as an atom's unless the density has a maximum there."], "structure": {"cell": {"a": 10.598, "b": 4.58, "c": 10.625, "beta": 117.14}, "sites": [["Ca", "4i", -0.0004, 0, 0.1758], ["Ca", "4i", 0.1834, 0, 0.6071], ["Ga", "4i", 0.3546, 0, 0.9496], ["Ga", "4i", 0.4764, 0, 0.6096], ["Ge", "4i", 0.2849, 0, 0.1591]], "relaxed_in": "r²SCAN", "starting_structure": "a calculated one from the Alexandria database"}, "values": {"mean_charges_e": {"Ca": 1.33, "Ga": -0.81, "Ge": -1.04}, "charges_of_unlike_sites_e": {"Ga1": -0.33, "Ga2": -1.3}, "mean_basin_volumes_Å3": {"Ca": 15.2, "Ga": 28.3, "Ge": 27.8}}, "ground_state": {"method": "r²SCAN", "program": "our DFT code", "energy_above_hull_meV_per_atom": 131, "magnetic_order": "none"}, "run_times": {"this_property": ["Our DFT code, r²SCAN single point with Bader charges (10 atoms, 450 k-points): 40 s on 16 vCPUs (Intel Xeon)."]}}